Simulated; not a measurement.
{"formula": "Fe7Al12", "space_group": "P-1", "property": "pair of antisites", "of": {"defect": "Al and Fe on each other's sites", "charge": 0}, "method": {"name": "r²SCAN supercell, relaxed in a fixed cell", "program": "dft", "known_error": "It wasn't checked against measurement; in our tests larger cells changed it by up to 0.52 eV, and may change it by more where the two atoms aren't neighbours or leave their sites."}, "notes": ["Those differ slightly, which adds to the error of any difference between the runs, and can by itself fail a check.", "Two nearby atoms of unlike elements, from among Al and Fe, were exchanged in an antiferromagnetic supercell of 76 atoms that repeats every 10.6 Å, and all atoms were relaxed in the fixed cell.", "An element's sites are numbered in the order in which the structure lists them.", "The remaining notes are on the crystal's structure and ground state.", "r²SCAN puts the magnetic metals Cr, Fe and Co too low in energy beside many of their compounds, so one that has been made can seem unstable, most of all where that element is among its competing phases.", "r²SCAN can give a metal moments that are too large, or that the real one lacks, and can choose the wrong order."], "structure": {"cell": {"a": 4.83, "b": 6.363, "c": 8.789, "alpha": 89.24, "beta": 73.76, "gamma": 83.15}, "sites": [["Fe", "1a", 0, 0, 0], ["Fe", "2i", 0.1058, 0.3411, 0.119], ["Fe", "2i", 0.2467, 0.5212, 0.5894], ["Fe", "2i", 0.4426, 0.8435, 0.4222], ["Al", "2i", 0.1187, 0.1875, 0.4759], ["Al", "2i", 0.1812, 0.295, 0.8249], ["Al", "2i", 0.2502, 0.8793, 0.7102], ["Al", "2i", 0.2882, 0.5462, 0.3013], ["Al", "2i", 0.3511, 0.9818, 0.1643], ["Al", "2i", 0.3445, 0.6609, 0.9653]], "relaxed_in": "r²SCAN", "starting_structure": "a calculated one from the Materials Project"}, "values": {"energy_to_exchange_two_nearby_atoms_eV": 0.31}, "ground_state": {"method": "r²SCAN", "program": "dft", "energy_above_hull_meV_per_atom": 23, "magnetic_order": "antiferromagnetic"}, "notes_on_the_results": {"notes": ["The cheapest pair is Al3–Fe3 (2.53 Å), whose exchange takes 0.31 eV.", "The mean distance to the atoms that were nearest to each site goes from 2.54 to 2.53 Å with Fe on Al3's site (4 Fe and 2 Al) and from 2.58 to 2.62 Å with Al on Fe3's site (5 Fe and 6 Al, which end at 2.51 to 2.80 Å).", "The exchanged atoms' moments: Fe +2.6 μB, against +2.4 on its own site. Each is counted in a sphere whose size follows the atom's shortest bond, so part of a change can come from that. It has a net moment of 0.55 μB.", "A learned potential (PET-OMat) gave DFT its first guesses, and found no other low minimum by pushing the atoms around this pair, leaving aside any in which it goes back. Also relaxed: Al2–Fe3 (2.47 Å), 0.08 eV higher; Al6–Fe3 (3.60 Å), 0.13 eV higher; Al5–Fe3 (4.19 Å), 0.16 eV higher; Al5–Fe3 (4.40 Å), 0.32 eV higher; Al5–Fe3 (4.67 Å), 0.33 eV higher; Al5–Fe3 (4.74 Å), 0.36 eV higher; Al4–Fe3 (2.49 Å), 0.44 eV higher; Al6–Fe2 (2.55 Å), 0.46 eV higher; Al1–Fe3 (2.57 Å), 0.47 eV higher; Al4–Fe3 (2.67 Å), 0.49 eV higher; Al4–Fe3 (2.58 Å), 0.59 eV higher; Al6–Fe2 (2.63 Å), 0.70 eV higher; and 13 more. Part of that comparison is only on the relaxation's coarser k-points. Further pairs were relaxed only with that potential, which puts Al2–Fe2 (2.52 Å), Al1–Fe4 (2.64 Å), Al1–Fe4 (2.50 Å) and 9 more higher, though it can misrank them, but can't rule out Al3–Fe2 (2.50 Å).", "The remaining notes are on the crystal's structure and ground state.", "Against the structure on which the magnetic orders were first compared, the lowest one's relaxation shifts atoms by up to 0.10 Å."]}, "run_times": {"this_property": ["The learned potential PET-OMat, relaxations of a supercell with an antisite pair (76 atoms, 39 defect positions): 62 s on 16 vCPUs (Intel Xeon).", "r²SCAN relaxation in a fixed cell, 24 runs (76 atoms, 3×3×3 k-mesh, spin-polarised): from 3.2 min (5 steps) to 9.2 min (8 steps) on 16 vCPUs, summing to 2.1 h.", "r²SCAN relaxation in a fixed cell, 4 runs (76 atoms, 3×3×3 k-mesh, spin-polarised): from 8 s (6 steps) to 12 s (7 steps) on one H100 GPU, summing to 39 s.", "r²SCAN single point, 19 runs (spin-polarised): from 2.6 min to 4.7 min (both of those: 76 atoms, 3×3×3 k-mesh) on 16 vCPUs (AMD EPYC), summing to 63 min.", "r²SCAN single point, 2 runs (76 atoms, 3×3×3 k-mesh, spin-polarised): 6 to 8 s each on one H100 GPU.", "r²SCAN single point (38 atoms, 54 k-points, spin-polarised): 49 s on 4 vCPUs (AMD EPYC 9R45).", "r²SCAN single point, 2 runs (76 atoms, 180 k-points, spin-polarised): 5.8 to 8.2 min each on 32 vCPUs (AMD EPYC).", "r²SCAN single point, with its SCF unconverged, 4 runs (76 atoms, 3×3×3 k-mesh, spin-polarised): 30 to 40 min each on 16 vCPUs, summing to 2.3 h.", "r²SCAN single point, 4 runs (76 atoms, 3×3×3 k-mesh, spin-polarised): 10 to 41 min each on 32 vCPUs, summing to 1.8 h.", "r²SCAN single point, 2 runs (76 atoms, 3×3×3 k-mesh, spin-polarised): 14 to 15 min each on 16 vCPUs (AMD EPYC).", "r²SCAN relaxation in a fixed cell (76 atoms, 3×3×3 k-mesh, spin-polarised, 8 steps): 39 min on 16 vCPUs (AMD EPYC).", "r²SCAN single point (76 atoms, 180 k-points, spin-polarised): 21 s on one H100 GPU.", "r²SCAN relaxation in a fixed cell (76 atoms, 3×3×3 k-mesh, spin-polarised, 5 steps): 3.1 min on 16 vCPUs (AMD EPYC).", "Together these used 173 vCPU-hours and 75 s of an H100.", "Its runs, timed or not, include those on the perfect crystal."]}}